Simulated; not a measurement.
{"fragment": "cyclo[CH(SiCl)CHCHCHCH]", "formula": "SiC5H5Cl", "face": "C49-TiSi₂(021)", "about": "Part of a network of reactions for the thermal atomic layer deposition of TiSi2 on itself. The slab was cut from the crystal at rev-vdW-DF2's lattice (a = 3.537, b = 13.585, c = 3.572 Å), and is 8.6 Å thick, with its lowest 56% of atoms held and Si outermost. In rev-vdW-DF2 it had the lowest surface energy, by only 0.1%, of 34 endings of 9 low-index faces that aren't polar, each in its smallest cell, at chemical potentials midway between those of the film's equilibria with its two neighbouring solids. In rev-vdW-DF2's tests of this slab with Cl, CO and an adatom, a finer k-mesh than the energies' moved an energy of adsorption by up to 0.010 eV (0.7%), a wider cell (where the site was the same) by 0.01 eV (0.8%), and more held layers by 0.04 eV (3.3%), where the percentages are of those energies' mean size. By rev-vdW-DF2's static energies this ending would take up more Si even at the film's Si-poor limit, so a lone fragment here binds to a face that would probably be partly covered. The solid TiSi2 of a cycle's reactions is the usual form, against which this one's static energy is -0.015 eV an atom in rev-vdW-DF2. The film is taken to be this form of the crystal, though it may grow in another, or be amorphous.", "method": "Plane-wave PAW DFT. rev-vdW-DF2 made the structures and vibrations, from starts that learned potentials proposed, and r²SCAN+rVV10, optB88-vdW and RPBE are single points on those structures. optB88-vdW is close kin to rev-vdW-DF2, so their agreement shows little, and RPBE has no dispersion, so it binds large fragments too weakly. A star marks what is adsorbed. Each fragment is alone in its cell on a clean face, where a film that grows is crowded and rough. Energies are electronic, with no zero-point energy unless they say so. The slab is Ti30Si60, with its lowest 50 atoms held, in a cell of 1.36 nm² by 25 Å, with a dipole correction. Its k-mesh is 2×2 shifted for structures and 3×3 for energies, which are extrapolated from a Gaussian smearing of 0.2 eV. Each energy had a search for lower electronic states. rev-vdW-DF2's also tested for a magnet, and the other methods have spin only where it found one. Free molecules and solids were relaxed in rev-vdW-DF2 too, in cells and meshes of their own, and each method has one cutoff for them and the slab. Atoms count as bonded within 1.22 times the sum of their covalent radii plus 0.1 Å, and hollows of different stacking aren't told apart. Wavenumbers are with the slab held still, so by the reduced mass the stretch of a bond to one of its atoms is too low, by up to about half where that atom is much the lighter.", "search": "The learned potential PET-MAD relaxed 112 starts, which were made by docking it at random sites. It then tried 96 changes to the lowest. Another learned potential relaxed 144 more starts. DFT relaxed 3 of the proposed structures.", "known_errors": ["Against 9 binding energies of H, O and small molecules on Ru, Rh and Ir, derived from measurements, the mean absolute error was 0.33 eV (29% of the mean size) in rev-vdW-DF2, 0.49 (43%) in r²SCAN+rVV10, 0.33 (29%) in optB88-vdW and 0.29 (25%) in RPBE. In rev-vdW-DF2, all of them were too strong. RPBE's error is mostly that of NH₃ and two alkanes, which it binds too weakly or not at all. In rev-vdW-DF2, 7 differences between them of over 0.2 eV (0.61 on average) were 25% off, and 100% had the right sign. So rev-vdW-DF2 missed our pass mark (0.2 eV and 25%, with differences under 50% off and 85% right in sign). Trends between faces are barely tested. No measured case had a halogen, a precursor or a large ligand, or was on Mo or a compound.", "A random 75 early fragments were searched again, about three times as hard and from another seed. In rev-vdW-DF2 that found a state over 0.1 eV lower (3% of a mean formation energy) in 6 of them, by at most 0.8 eV. The larger ones among them had had about 50 to 65 starts on PET-MAD, where later ones have 112."], "first_starts_that_became_something_else_on_PET-MAD": {"[Cl][Si]1[CH]2[CH][CH][CH][CH]21*": 15, "cyclo[CH(Si)CHCHCHCH]* + Cl*": 7, "[CH]1[CH][CH]2[Si][CH]2[CH]1* + Cl*": 2, "cyclo[CCHCHCHCH]* + SiCl* + H*": 1, "others": 1}, "formation_energy_eV": {"reaction": "HCl(g) + SiH4(g) + 5 CH4(g) → cyclo[CH(SiCl)CHCHCHCH]* + 10 H2(g)", "rev-vdW-DF2": 3.78, "r²SCAN+rVV10": 4.33, "optB88-vdW": 3.82, "RPBE": 5.8, "range": "2.02 eV, 46% of their mean size (0.55 eV without RPBE)", "signs": "agree"}, "in_rev-vdW-DF2": {"bonded": "Si to 2 Si and 1 Ti; C to 1 Si (×2)", "bonds_to_the_slab_Å": {"Si2–Si(s)": [2.34, 2.38], "Si2–Ti(s)": [2.91], "C5–Si(s)": [1.98], "C11–Si(s)": [2.01]}, "own_bonds_Å": {"Cl1–Si2": 2.11, "Si2–C3": 1.92, "C3–C5": 1.55, "C5–C7": 1.5, "C7–C9": 1.35, "C3–C11": 1.55, "C9–C11": 1.49}, "bader_charge_e": -1.05, "bader_charges_e": {"Cl1": -0.74, "Si2": 1.29, "C3": -0.61, "C5": -0.55, "C7": -0.07, "C9": -0.05, "C11": -0.51}, "work_function_eV": {"clean": 4.95, "with_it": 4.66}, "d_band_centre_of_the_bonded_atoms_when_clean_eV": 1.01, "largest_move_of_a_slab_atom_Å": 0.2, "poses_and_their_eV_above_it_on_the_structures_mesh": [["Si to 2 Si and 1 Ti; C to 1 Si (×2)", 0.0], ["Si to 2 Si and 1 Ti; C to 1 Si (×2)", 0.15], ["Si to 1 Si and 1 Ti; C to 1 Si; C to 1 Si and 1 Ti; H to 1 Ti", 0.37]], "structure_Å": "Cl1 0.00 0.00 2.81; Si2 -1.13 0.81 1.23; C3 -2.33 2.07 2.05; H4 -2.06 2.05 3.13; C5 -2.25 3.55 1.60; H6 -1.37 4.08 1.99; C7 -3.58 4.08 2.03; H8 -3.80 5.14 2.13; C9 -4.46 3.07 2.22; H10 -5.51 3.19 2.50; C11 -3.84 1.74 1.95; H12 -4.16 0.93 2.62; Ti(s) -2.21 1.26 -1.43; Si(s) 0.39 1.57 -0.38; Si(s) -2.07 -1.06 0.11; Si(s) -2.36 3.68 -0.37; Si(s) -4.49 1.17 0.14"}, "run_times": ["a search for a fragment's poses with the learned potential PET-MAD (102 atoms): 1,318 s on 16 vCPUs (Intel Xeon).", "relaxations with a learned potential, and not DFT (102 atoms): 29 s on one shared H100.", "rev-vdW-DF2 relaxation of a slab, 4 runs (90 to 102 atoms): 52 to 353 s each on 16 vCPUs (AMD EPYC, Intel Xeon).", "rev-vdW-DF2 single point on a slab, with a search for lower electronic states, 3 runs (90 to 102 atoms): 31 to 364 s each on 16 vCPUs (AMD EPYC, Intel Xeon).", "r²SCAN+rVV10 single point on a slab, with a search for lower electronic states, 2 runs (90 to 102 atoms): 119 to 298 s each on 16 vCPUs (AMD EPYC, Intel Xeon).", "optB88-vdW single point on a slab, with a search for lower electronic states, 2 runs (90 to 102 atoms): 33 to 107 s each on 16 vCPUs (AMD EPYC, Intel Xeon).", "RPBE single point on a slab, with a search for lower electronic states, 2 runs (90 to 102 atoms): 40 to 44 s each on 16 vCPUs (AMD EPYC).", "rev-vdW-DF2 force constants of an adsorbate by finite differences in the DFT code, 2 runs (102 atoms): 524 to 753 s each on 16 vCPUs (AMD EPYC, Intel Xeon)."]}